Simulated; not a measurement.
{"fragment": "TiCpCl3", "formula": "TiC5H5Cl3", "covered_by": "H*, 19 in the cell, or 13.9 a nm²", "abbreviations": {"Cp": "cyclopentadienyl, C5H5"}, "face": "C54-TiSi₂(111)", "about": "Part of a network of reactions for the thermal atomic layer deposition of TiSi2 on itself. The slab was cut from the crystal at rev-vdW-DF2's lattice (a = 4.805, b = 8.267, c = 8.541 Å), and is 6.9 Å thick, with its lowest 42% of atoms held and Si outermost. In rev-vdW-DF2 it had the lowest surface energy of 26 endings of 9 low-index faces that aren't polar, each in its smallest cell, at chemical potentials midway between those of the film's equilibria with its two neighbouring solids. In rev-vdW-DF2's tests of this slab with Cl, CO and an adatom, a finer k-mesh than the energies' moved an energy of adsorption by up to 0.01 eV (1.1%), a wider cell (where the site was the same) by 0.006 eV (0.5%), and more held layers by 0.04 eV (3.5%), where the percentages are of those energies' mean size. The film is taken to be this form of the crystal, though it may grow in another, or be amorphous.", "method": "Plane-wave PAW DFT in our DFT code. rev-vdW-DF2 made the structures and vibrations, from starts that learned potentials proposed, and r²SCAN+rVV10, optB88-vdW and RPBE are single points on those structures. optB88-vdW is close kin to rev-vdW-DF2, so their agreement shows little. RPBE has no dispersion, so it binds large fragments too weakly, to the slab and to each other. A star marks what is adsorbed. Energies are electronic, with no zero-point energy unless they say so. PET-MAD ran with D3 dispersion. The slab is Ti24Si48, with its lowest 30 atoms held, in a cell of 1.36 nm² by 27.5 Å, with a dipole correction. Its k-mesh is 2×2 shifted for structures and 3×3 for energies, which are extrapolated from a Gaussian smearing of 0.2 eV. Each energy had a search for lower electronic states. rev-vdW-DF2's also tested for a magnet, and the other methods have spin only where it found one. In a bond or a structure the slab's atoms are marked (s) and the layer's (l), and z is from the slab's highest atom under the layer alone. Atoms count as bonded within 1.22 times the sum of their covalent radii plus 0.1 Å, and hollows of different stacking aren't told apart. Wavenumbers are with the slab held still, so by the reduced mass the stretch of a bond to one of its atoms is too low, by up to about half where that atom is much the lighter. The layer is held still too, so the stretch of a heavy atom's bond to one of its light atoms can be several times too low. The layer's copies are spectators, and whatever the equation names is added to them. Every structure has that same count, which stay whole on the slab but are arranged anew, and its energy is taken against the layer alone, as its own search arranged it, which needn't be the lowest way. What is added can squeeze the spectators into the rest of a small cell, which can cost more than on a wide face at this coverage. Only a metal atom that is added, bare or in a complex, may bond to spectators, and not if one of its ligands is their like. Any other bond to one counts as another species, and so as another step. Whether such a layer would form, or last at a process's temperature, isn't tested here.", "the_layer_alone_in_rev-vdW-DF2": {"copies_by_their_bonds": {"H to 1 Si and 1 Ti": 13, "H to 1 Si": 6}, "it_rebuilds_the_face": "It moves atoms of the slab by up to about 1.3 Å."}, "known_errors": ["Against 9 binding energies of H, O and small molecules on Ru, Rh and Ir, derived from measurements, the mean absolute error was 0.33 eV (29% of the mean size) in rev-vdW-DF2, 0.49 (43%) in r²SCAN+rVV10, 0.33 (29%) in optB88-vdW and 0.29 (25%) in RPBE. In rev-vdW-DF2, all of them were too strong. RPBE's error is mostly that of NH₃ and two alkanes, which it binds too weakly or not at all. In rev-vdW-DF2, 7 differences between them of over 0.2 eV (0.61 on average) were 25% off, and 100% had the right sign. So rev-vdW-DF2 missed our pass mark (0.2 eV and 25%, with differences under 50% off and 85% right in sign). Trends between faces are barely tested. No measured case had a halogen, a precursor or a large ligand, or was on Mo or a compound.", "In all 26 whole reactions that were checked against tabulated enthalpies (of metal halides, carbonyls and RuO₄), all four methods put the way from the gaseous precursor to the film too far uphill, by a mean 1.6 to 1.9 eV a molecule (47% to 57% of the mean size). Their spread doesn't show this error, and how it's shared among the steps is unknown.", "That check is of clean faces. Among spectators only two values were checked, water's binding among O on Ru and CO's barrier to burning among O on Rh (with 0.44 of a layer, against the measured 0.5), and the mean absolute error was 0.18 eV (20% of the mean size) in rev-vdW-DF2, 0.33 (37%) in r²SCAN+rVV10, 0.18 (21%) in optB88-vdW and 0.27 (30%) in RPBE. These are too few for a pass.", "A lower arrangement may exist. A fragment that is no step's reactant has seldom had such a start.", "Of 161 random states and tops on covered faces, a search twice as long from another seed found one lower by over 0.1 eV for 29 (18%), by 1.12 eV at most, and only a higher one for 25. It found one for 1 of the 2 that had none.", "In 14 random cases with no spin in the narrower cells, VASP's r²SCAN+rVV10 gave the saddles' heights over their two ends within 0.008 eV of this program's on average (1.0% of their mean size), and 0.04 eV at worst."], "search": "The learned potential PET-MAD relaxed 112 starts, and then 96 changes to the lowest. The starts brought the free molecule down onto the layer or into a hole in it, or took its poses from the clean face, so a lower form may lie behind a barrier. Some were set aside, as one of the slab's atoms left its site (20 starts); two spectators came within bonding distance (1 start). Another learned potential relaxed the lowest again. DFT relaxed 5 of the proposed structures.", "reaction": "TiCpCl3(g) → TiCpCl3*", "its_energy_eV": {"covered": {"rev-vdW-DF2": -0.57, "r²SCAN+rVV10": -0.6, "optB88-vdW": -0.74, "RPBE": 0.33, "range": "1.07 eV, 191% of their mean size (0.17 eV without RPBE)", "signs": "differ, but only by RPBE's"}, "clean": {"rev-vdW-DF2": -0.59, "r²SCAN+rVV10": -0.59, "optB88-vdW": -0.72, "RPBE": 0.36}}, "rise_from_the_clean_face_eV": {"rev-vdW-DF2": 0.02, "r²SCAN+rVV10": -0.01, "optB88-vdW": -0.02, "RPBE": -0.03, "range": "0.05 eV, of values near zero (0.04 eV without RPBE)", "signs": "too near zero to tell"}, "in_rev-vdW-DF2": {"bonded": "it lies clear of the slab", "bonded_on_the_clean_face": "no bond to the slab", "bonds_to_the_slab_Å": "none, and the nearest contact is 3.25 Å", "own_bonds_Å": {"Ti1–C2": 2.37, "Ti1–C4": 2.37, "C2–C4": 1.42, "Ti1–C6": 2.37, "C4–C6": 1.42, "Ti1–C8": 2.37, "C6–C8": 1.42, "Ti1–C10": 2.36, "C2–C10": 1.42, "C8–C10": 1.42, "Ti1–Cl12": 2.23, "Ti1–Cl13": 2.24, "Ti1–Cl14": 2.24}, "bader_charge_e": -0.05, "bader_charges_e": {"Ti1": 1.84, "C2": -0.13, "C4": -0.12, "C6": -0.14, "C8": -0.12, "C10": -0.13, "Cl12": -0.54, "Cl13": -0.54, "Cl14": -0.55}, "work_function_eV": {"the_layer_alone": 4.65, "with_it": 4.35}, "wavenumbers_cm-1": "21 25 35 37 45 46 72 119 121 151 154 156 259 286 314 416 425 436 591 592 807 818 828 831 833 909 909 1012 1015 1056 1059 1130 1253 1363 1364 1430 1433 3130 3141 3152 3159 3165", "to_the_nearest_spectators_Å": ["H7–H(l) 2.56", "H7–H(l) 2.64", "Cl14–H(l) 3.01"], "structure_Å": "Ti1 0.00 0.00 3.81; C2 1.84 0.06 5.30; H3 1.83 0.81 6.09; C4 2.36 0.23 3.99; H5 2.83 1.13 3.60; C6 2.09 -0.95 3.25; H7 2.33 -1.12 2.20; C8 1.43 -1.86 4.11; H9 1.07 -2.85 3.83; C10 1.26 -1.24 5.37; H11 0.74 -1.65 6.23; Cl12 -1.24 0.83 5.46; Cl13 -1.37 -1.46 2.80; Cl14 0.14 1.68 2.34; H(l) 1.26 -3.24 1.27; H(l) 4.12 0.61 1.32; H(l) 2.02 0.70 0.22"}, "notes_on_the_results": {"doubts": ["TiCpCl3*, with the layer, moves an atom of the slab by about 1.31 Å, so it doesn't simply lie on the face as that was cut."]}, "run_times": ["a search for a fragment's layers with the learned potential PET-MAD (104 atoms): 2,263 s on 16 vCPUs (AMD EPYC).", "anneals by molecular dynamics, and relaxations with a learned potential, and not DFT (91 atoms): 90 s on one shared H100.", "relaxations with a learned potential, and not DFT, 2 runs (91 to 105 atoms): 1 to 2 s each on one shared H100.", "rev-vdW-DF2 relaxation of a slab in our DFT code, 9 runs (91 to 105 atoms): 52 to 1,016 s each on 16 vCPUs (AMD EPYC).", "rev-vdW-DF2 single point on a slab in our DFT code, with a search for lower electronic states, 4 runs (91 to 105 atoms): 29 to 484 s each on 16 vCPUs (AMD EPYC, Intel Xeon).", "a search for a fragment's poses with the learned potential PET-MAD (86 atoms): 881 s on 16 vCPUs (AMD EPYC).", "a search for a fragment's poses among spectators with the learned potential PET-MAD (105 atoms): 1,045 s on 16 vCPUs (Intel Xeon).", "r²SCAN+rVV10 single point on a slab in our DFT code, with a search for lower electronic states, 2 runs (91 to 105 atoms): 250 to 338 s each on 16 vCPUs (Intel Xeon).", "optB88-vdW single point on a slab in our DFT code, with a search for lower electronic states, 2 runs (91 to 105 atoms): 57 to 84 s each on 16 vCPUs (AMD EPYC, Intel Xeon).", "RPBE single point on a slab in our DFT code, with a search for lower electronic states, 2 runs (91 to 105 atoms): 37 to 73 s each on 16 vCPUs (AMD EPYC, Intel Xeon).", "rev-vdW-DF2 force constants of an adsorbate by finite differences in our DFT code, 3 runs (105 atoms): 342 to 1,165 s each on 16 vCPUs (AMD EPYC, Intel Xeon)."]}